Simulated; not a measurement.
{"material": "amorphous SiO₂/largely crystalline HfO₂ with an oxide layer of 75% Na and 25% Mo", "family": "dipole layers between amorphous silica and largely crystalline hafnia", "design": {"dopant": "Na", "codopant": "Mo", "share": 25}, "added_cations_1e14_per_cm2": {"Mo": 1.81, "Na": 5.44}, "method": "Learned potentials made this structure. NEP89 quenched the two films, and PET-MAD relaxed them, and then, with every mass set to 25 u, melted the middle of the stack at 5000 K, held it at 3200 K for 4.5 ps, cooled it to 1400 K in 9 ps and then to 100 K, and relaxed it. r²SCAN at 500 eV (PAW, Γ point, dipole correction) then relaxed it for up to 12 steps, towards 0.12 eV/Å. Atoms tagged 0 stayed where the potentials put them, and those tagged 2 moved as one body. The undoped stacks' and crystalline oxides' values were calculated beforehand in the DFT code, with the same PAW files. A threshold shift is the vacuum step of a blank, which is the same stack with a layer of HfO₂, less this stack's.", "check_against_measurements": "This method missed its check: for six elements, differences between mean shifts were 0.32 V off, where 0.25 was allowed and predicting no change gives 0.44. That supports a large change's direction, and not its size. The other quantities are unchecked. No measured shift was compared for Mo. No measured shift was compared for Na.", "limits": "There is no silicon channel, gate metal or fixed charge, and the layer was put at the interface by hand. The potentials have no explicit long-range electrostatics. PET-MAD's energies favour large dipoles more than r²SCAN's do, so it probably exaggerates differences between layers. The slab's free faces can set its gap. The melt's height is fixed by an assumed volume for each oxide, which the added thickness mostly repeats.", "note": "This is one small glass. Its step scatters from glass to glass by 0.6 to 1.2 V, depending on the layer, so only the mean of many is a prediction. A state's shares are as the DFT code divides it among the atoms, and another division would give other shares.", "zero_of_the_shifts": "The blank only adds HfO₂ to HfO₂, which should shift nothing, yet its vacuum step lies 0.26 ± 0.05 V from that of the stack with no layer, for an unknown cause. So the zero of these shifts is unsure by about that much, and those from the blank were mostly more negative than the measured ones.", "threshold_shift_of_all_cells_V": {"mean": -1.388, "standard_error": 0.07, "cells": 127, "mean_from_the_stack_with_no_layer": -1.122}, "r2SCAN": {"vacuum_step_hafnia_less_silica_eV": 0.318, "slab_gap_eV": 2.102, "highest_filled_state_shares": {"O": 0.94, "Si": 0.0, "Hf": 0.05, "Na": 0.01, "Mo": 0.0}, "lowest_empty_state_shares": {"O": 0.39, "Si": 0.01, "Hf": 0.02, "Na": 0.01, "Mo": 0.58}, "threshold_shift_V": -1.843, "largest_force_left_eV_per_angstrom": 0.118, "dopants": {"Mo": {"effective_coordination_number": 4.09, "oxygen_bond_angstrom": 1.794, "share_of_its_oxygens_on_Si": 0.11, "share_of_its_oxygens_on_Hf": 0.56}, "Na": {"effective_coordination_number": 4.47, "oxygen_bond_angstrom": 2.433, "share_of_its_oxygens_on_Si": 0.4, "share_of_its_oxygens_on_Hf": 0.52}}, "Si_O_Si_bridges": 46, "oxygens_on_one_Si": 4, "O_O_bonds": 0}, "structure_from_the_learned_potentials": {"cell_angstrom": [10.5, 10.5, 29.0], "elements": "O Si Si O O O Si O O O O Si O Si Si O Si Si O O O Si Si O O O O O O O O O Si O O O Si Si O O O Si O O O O Si O Si O Si O O O O Si O O Si Si O O Si Si O O Si O Si O O O Hf O O Hf O O Hf O O O Hf Hf Hf O O Hf O O Hf O O Hf O O O Hf O O O O O O Hf Hf O O O O O O O O O O O Hf Hf O O O O O O Hf Hf O O Hf O O Hf Hf Hf O O O O Hf O Hf Hf Hf O Na O Mo O O O Mo Na O Na O Na O O Na Na", "tags": "11011110011110101111101110110111100101000000001100000110011111001001000012212211222112212211122211111112211121121222122111212212221122222111122111111111111111111", "positions_angstrom": [[1.586, 2.606, 9.824], [2.195, 8.54, 9.408], [0.545, 3.571, 8.951], [0.808, 2.269, 12.422], [10.295, 4.397, 10.115], [8.383, 4.96, 11.892], [6.522, 2.183, 10.322], [4.433, 6.752, 5.364], [5.133, 9.379, 5.86], [8.508, 9.74, 10.559], [4.848, 5.492, 9.594], [9.56, 5.569, 10.923], [9.211, 0.376, 12.894], [8.955, 9.348, 7.0], [5.59, 8.697, 11.93], [5.259, 4.156, 5.42], [0.559, 7.985, 11.878], [8.538, 9.563, 12.163], [1.414, 9.464, 16.504], [5.12, 1.324, 10.264], [6.951, 2.332, 11.896], [8.358, 6.497, 8.254], [2.739, 9.921, 12.7], [9.022, 2.857, 13.142], [3.247, 3.05, 12.04], [4.256, 7.725, 7.801], [8.852, 6.532, 9.804], [0.263, 6.38, 11.702], [6.817, 6.023, 8.178], [2.375, 0.526, 11.544], [9.619, 8.412, 12.514], [7.038, 9.218, 12.648], [4.87, 10.338, 9.5], [9.848, 2.943, 7.976], [9.446, 10.3, 8.214], [2.517, 0.162, 14.121], [4.066, 5.213, 5.798], [2.105, 2.168, 11.376], [5.896, 3.523, 7.83], [5.955, 1.586, 5.905], [10.474, 4.151, 5.687], [6.244, 3.152, 6.284], [1.408, 8.662, 8.037], [2.59, 8.597, 5.797], [10.284, 9.016, 6.075], [8.441, 7.936, 7.574], [7.683, 3.663, 12.674], [9.695, 1.497, 10.592], [6.064, 0.06, 6.518], [7.864, 3.404, 6.098], [1.165, 8.214, 6.504], [2.559, 4.74, 5.35], [1.379, 4.453, 7.853], [7.533, 1.392, 9.329], [1.817, 8.544, 12.77], [1.242, 4.994, 6.302], [0.971, 6.608, 6.333], [2.726, 6.966, 9.566], [9.801, 1.75, 12.217], [8.86, 0.482, 9.587], [5.698, 9.233, 10.359], [6.674, 3.813, 10.087], [9.262, 3.897, 6.762], [3.867, 6.323, 8.591], [4.328, 9.604, 12.537], [5.434, 0.229, 8.018], [4.122, 8.143, 6.203], [0.963, 8.665, 10.463], [6.134, 4.733, 8.891], [9.126, 5.378, 7.404], [7.634, 10.082, 6.361], [3.843, 5.244, 7.397], [2.056, 10.429, 19.579], [5.584, 7.704, 21.833], [5.582, 10.427, 21.64], [0.314, 2.49, 18.354], [9.083, 7.703, 21.832], [7.335, 5.217, 23.594], [3.624, 2.873, 17.565], [9.141, 3.528, 17.977], [9.086, 10.426, 21.64], [0.333, 2.776, 23.644], [9.083, 3.924, 23.221], [9.121, 5.029, 19.494], [9.244, 10.162, 19.469], [3.832, 5.218, 23.595], [9.081, 2.452, 21.832], [5.594, 4.808, 19.551], [3.832, 8.026, 23.647], [7.333, 2.776, 23.65], [7.32, 7.142, 17.828], [0.529, 9.245, 19.36], [1.819, 3.775, 17.669], [9.085, 9.173, 23.223], [0.334, 8.025, 23.646], [0.334, 10.468, 23.597], [8.428, 8.706, 18.572], [1.995, 5.168, 19.434], [0.798, 1.682, 15.682], [5.668, 3.386, 17.871], [7.278, 6.285, 19.888], [9.025, 6.165, 17.899], [6.99, 5.88, 16.064], [0.332, 5.218, 23.595], [2.084, 3.923, 23.221], [6.164, 4.141, 15.848], [5.834, 8.596, 18.535], [7.078, 8.641, 16.139], [7.333, 10.466, 23.597], [3.932, 1.098, 19.943], [5.999, 0.584, 17.683], [9.085, 5.177, 21.637], [3.857, 6.375, 20.044], [2.084, 10.426, 21.64], [5.584, 5.178, 21.638], [5.584, 2.452, 21.834], [7.283, 0.857, 19.906], [5.584, 3.924, 23.222], [7.333, 6.588, 22.121], [6.607, 4.159, 13.737], [5.785, 0.151, 14.87], [3.723, 3.901, 19.385], [2.084, 2.452, 21.832], [0.358, 1.224, 20.023], [3.834, 2.776, 23.647], [3.833, 1.337, 22.123], [7.506, 2.302, 18.18], [7.334, 8.025, 23.648], [2.082, 5.177, 21.638], [2.084, 9.173, 23.222], [7.348, 3.714, 19.705], [4.132, 3.772, 15.822], [0.332, 6.588, 22.12], [5.584, 9.174, 23.223], [0.332, 1.337, 22.122], [2.083, 7.704, 21.83], [3.833, 10.467, 23.598], [4.244, 8.754, 16.416], [5.419, 6.079, 17.995], [3.968, 7.476, 18.293], [2.277, 6.532, 17.965], [7.332, 1.338, 22.123], [3.833, 6.588, 22.12], [5.455, 10.288, 19.555], [3.342, 9.715, 9.474], [2.24, 3.311, 14.304], [9.216, 1.012, 17.955], [5.722, 9.769, 16.339], [1.972, 1.179, 17.956], [5.446, 7.173, 12.233], [0.388, 3.846, 19.788], [2.05, 0.452, 15.945], [9.001, 1.374, 15.328], [0.316, 6.308, 20.026], [4.422, 5.18, 11.877], [7.379, 2.626, 16.151], [0.245, 7.596, 17.933], [3.566, 9.143, 19.364], [3.719, 1.095, 16.321], [6.946, 6.888, 14.037], [4.977, 1.553, 13.146]]}, "structure_after_r2SCAN": {"cell_angstrom": [10.5, 10.5, 29.0], "elements": "O Si Si O O O Si O O O O Si O Si Si O Si Si O O O Si Si O O O O O O O O O Si O O O Si Si O O O Si O O O O Si O Si O Si O O O O Si O O Si Si O O Si Si O O Si O Si O O O Hf O O Hf O O Hf O O O Hf Hf Hf O O Hf O O Hf O O Hf O O O Hf O O O O O O Hf Hf O O O O O O O O O O O Hf Hf O O O O O O Hf Hf O O Hf O O Hf Hf Hf O O O O Hf O Hf Hf Hf O Na O Mo O O O Mo Na O Na O Na O O Na Na", "tags": "11011110011110101111101110110111100101000000001100000110011111001001000012212211222112212211122211111112211121121222122111212212221122222111122111111111111111111", "positions_angstrom": [[1.616, 2.636, 9.794], [2.207, 8.54, 9.401], [0.545, 3.571, 8.951], [0.862, 2.288, 12.37], [10.314, 4.422, 10.101], [8.412, 5.0, 11.849], [6.531, 2.165, 10.32], [4.433, 6.752, 5.364], [5.133, 9.379, 5.86], [8.567, 9.78, 10.54], [4.846, 5.49, 9.583], [9.597, 5.606, 10.906], [9.278, 0.425, 12.846], [8.955, 9.348, 7.0], [5.678, 8.665, 11.818], [5.259, 4.156, 5.42], [0.579, 8.029, 11.871], [8.578, 9.62, 12.14], [1.669, 9.62, 16.311], [5.136, 1.31, 10.252], [7.062, 2.303, 11.847], [8.358, 6.497, 8.254], [2.827, 9.952, 12.558], [9.088, 2.92, 13.078], [3.297, 3.109, 11.998], [4.256, 7.725, 7.801], [8.891, 6.564, 9.784], [0.29, 6.418, 11.699], [6.817, 6.023, 8.178], [2.428, 0.56, 11.421], [9.632, 8.443, 12.501], [7.078, 9.244, 12.572], [4.893, 10.332, 9.497], [9.848, 2.943, 7.976], [9.446, 10.3, 8.214], [2.718, 0.269, 13.934], [4.066, 5.213, 5.798], [2.167, 2.209, 11.347], [5.896, 3.523, 7.83], [5.955, 1.586, 5.905], [10.474, 4.151, 5.687], [6.244, 3.152, 6.284], [1.408, 8.662, 8.037], [2.59, 8.597, 5.797], [10.284, 9.016, 6.075], [8.441, 7.936, 7.574], [7.72, 3.672, 12.601], [9.722, 1.553, 10.533], [6.064, 0.06, 6.518], [7.864, 3.404, 6.098], [1.165, 8.214, 6.504], [2.559, 4.74, 5.35], [1.379, 4.453, 7.853], [7.538, 1.404, 9.287], [1.831, 8.624, 12.739], [1.242, 4.994, 6.302], [0.971, 6.608, 6.333], [2.717, 6.961, 9.551], [9.855, 1.8, 12.158], [8.874, 0.521, 9.566], [5.79, 9.22, 10.256], [6.653, 3.807, 10.089], [9.262, 3.897, 6.762], [3.867, 6.323, 8.591], [4.347, 9.47, 12.362], [5.434, 0.229, 8.018], [4.122, 8.143, 6.203], [0.968, 8.686, 10.442], [6.134, 4.733, 8.891], [9.126, 5.378, 7.404], [7.634, 10.082, 6.361], [3.843, 5.244, 7.397], [2.313, 10.544, 19.204], [5.872, 7.906, 21.428], [5.871, 10.629, 21.235], [0.579, 2.673, 17.973], [9.372, 7.905, 21.427], [7.624, 5.419, 23.189], [3.898, 2.937, 17.373], [9.417, 3.722, 17.608], [9.374, 10.628, 21.235], [0.621, 2.978, 23.239], [9.372, 4.126, 22.816], [9.411, 5.23, 19.101], [9.505, 10.354, 19.084], [4.121, 5.42, 23.19], [9.37, 2.655, 21.427], [5.867, 4.999, 19.182], [4.121, 8.228, 23.242], [7.621, 2.978, 23.245], [7.63, 7.327, 17.41], [0.773, 9.405, 19.026], [2.119, 3.923, 17.301], [9.373, 9.375, 22.818], [0.622, 8.227, 23.241], [0.622, 10.67, 23.192], [8.68, 8.925, 18.164], [2.268, 5.354, 19.038], [1.026, 1.86, 15.485], [5.91, 3.492, 17.638], [7.531, 6.483, 19.449], [9.344, 6.378, 17.512], [7.36, 6.096, 15.662], [0.621, 5.42, 23.19], [2.372, 4.125, 22.816], [6.352, 4.416, 15.693], [6.101, 8.721, 18.119], [7.383, 8.846, 15.736], [7.622, 10.668, 23.192], [4.247, 1.29, 19.468], [6.31, 0.712, 17.303], [9.373, 5.379, 21.232], [4.184, 6.578, 19.612], [2.372, 10.628, 21.235], [5.872, 5.38, 21.234], [5.872, 2.654, 21.429], [7.564, 1.037, 19.521], [5.872, 4.126, 22.816], [7.621, 6.79, 21.716], [6.56, 4.189, 13.56], [6.024, 0.343, 14.521], [3.973, 4.087, 19.089], [2.372, 2.654, 21.427], [0.625, 1.403, 19.624], [4.122, 2.978, 23.242], [4.121, 1.539, 21.718], [7.786, 2.495, 17.858], [7.622, 8.227, 23.244], [2.371, 5.379, 21.233], [2.372, 9.375, 22.817], [7.646, 3.922, 19.354], [4.365, 3.828, 15.576], [0.621, 6.79, 21.715], [5.873, 9.376, 22.818], [0.62, 1.539, 21.717], [2.371, 7.906, 21.425], [4.122, 10.669, 23.193], [4.549, 8.823, 15.984], [5.685, 6.136, 17.484], [4.256, 7.618, 17.835], [2.56, 6.685, 17.53], [7.621, 1.54, 21.718], [4.121, 6.79, 21.716], [5.738, 10.432, 19.151], [3.375, 9.686, 9.456], [2.193, 3.783, 14.48], [9.479, 1.199, 17.563], [5.986, 9.913, 15.956], [2.262, 1.373, 17.658], [5.638, 7.128, 12.078], [0.669, 4.04, 19.399], [2.281, 0.609, 15.722], [9.164, 1.456, 15.158], [0.614, 6.508, 19.623], [4.676, 5.116, 11.932], [7.585, 2.895, 15.856], [0.553, 7.788, 17.551], [3.839, 9.314, 18.888], [3.993, 1.157, 16.048], [7.341, 7.054, 13.696], [4.854, 2.129, 13.664]]}, "run_times": ["melt and quench of 2 cells with the learned potential PET-MAD, 64 runs (161 atoms): 1,928 to 7,036 s each on 4 vCPUs (AMD EPYC, Intel Xeon).", "r²SCAN relaxation, 127 runs (161 atoms): 103 to 718 s each on 16 vCPUs (AMD EPYC, Intel Xeon).", "HSE06 single point, 4 runs (161 atoms): 745 to 790 s each on 16 vCPUs (AMD EPYC, Intel Xeon)."]}